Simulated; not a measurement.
{"property": "capture of carriers at a defect's level", "host": "4H-SiC", "formula": "SiC", "space_group": "P6_3mc", "defect": "C on a site of Si next to an interstitial F", "symbol": "C_Si–F_i", "level": "(0/-1)", "lies_on": "the hexagonal site of Si", "method": "Every value is calculated by DFT, and not measured, in our plane-wave PAW DFT code. Each is under its method's name: the screened hybrid HSE06; DD-r²SCAN, which is r²SCAN with a share of 1/ε∞ = 0.151 of unscreened exact exchange; the middle-range hybrid HISS; or plain r²SCAN, whose gap is too narrow. The cell has 160 sites, on r²SCAN's lattice, with a shifted 2×2×2 k-mesh and smooth cutoffs centred on 510 eV (HSE06 and HISS) and 570 eV (DD-r²SCAN and r²SCAN). Each charge's start came from a search of many sites, shapes and spins in r²SCAN and HSE06, on an earlier build. HSE06 relaxed those starts. To find two states that a downhill path joins, one charge's structure is then given the other charge and relaxed. Each method relaxed both states at those spins, and followed each along the line through the minima, with closed shells kept unpolarised. Lower electronic states were searched for at both minima's structures, and not at the other points. The points take a looser SCF tolerance than the default, which moved a test's energy by under 0.2 meV. Where the carrier leaves its orbital on the defect, the difference of the two curves is extended as a straight line. Levels have Kumagai and Oba's correction (Phys. Rev. B 89, 195205), and count from that method's own band edges. The ions beyond the cell are added, as a second vibration that a point charge displaces, to the relaxation energies, Huang–Rhys factors, light, barriers and cross-sections. Cross-sections follow Alkauskas, Yan and Van de Walle (Phys. Rev. B 90, 075202), on each method's anharmonic curves. All take HSE06's electron–phonon coupling with the bands within 26 meV of the edge, uncorrected for the cell's charge, and a point charge's Sommerfeld factor at HSE06's harmonic mean mass. That analysis is by our own code. There is no spin–orbit coupling, dispersion term, vibrational entropy or narrowing of the gap by vibrations.", "lab_check": {"result": "This kind missed most of the marks that were set before it was compared with measurements. Only its levels passed. The figures are HSE06's, mostly for Si, Ge and GaN, and no gate oxide or silicon nitride was checked.", "levels": "Passed in HSE06 and DD-r²SCAN, and missed in the other two. 55 of 57 were found, and missed by 0.13 eV on average (10% of the gap), and by up to 0.67. DD-r²SCAN's missed by 0.13, HISS's by 0.18 and r²SCAN's by 0.28. Differences within a host missed by 0.14 eV, which is 90% of their mean size, though those over 0.2 eV had the right sign in 93% of pairs. The only three in oxides (Ga₂O₃ and ZnO) were all about 0.4 eV too shallow (34 to 71% of their depth). HSE06's gaps of GaN and AlN are 8% too narrow, and the other hybrids' 5 to 16% too wide. Oxides' gaps may be further off.", "relaxation_energies": "Missed. 20 were too large by 0.17 eV on average (53% of the measured mean), as an offset and not a factor, and the other hybrids' were larger still. In GaN about 0.07 eV of that comes from how the measured ones are defined. Changes within a host were good to 28%, and those over 0.1 eV had the right sign in 96% of pairs. Ten phonon energies were 37% too low, largely as they leave out the ions beyond the cell.", "light": "Missed. All 16 energies were too low, by 0.45 eV on average (17%; DD-r²SCAN's missed by 12% and HISS's by 11%) and by up to 1.3 in ZnO, though changes over 0.2 eV within a host all had the right sign. Ten widths in GaN were within 11% on average, but their order was unreliable.", "cross_sections": "Missed badly. 30 of 44 got a value. The 16 that release under three times their relaxation energy were off by a median factor of 10, and by up to 10⁵. The other 14 were off by a median factor of about 6,000, and by up to 10¹⁰ or more, nearly all too low, as were all 7 at attractive centres.", "barriers": "Missed. The cross-sections' own had a value for only 11, which missed by 0.02 eV on average, or as much as their size. Of the 16 classical barriers on the curves, 8 were under 0.1 eV, and the rest were 0.12 to 2.3 eV. So a high barrier or a small cross-section here doesn't show that the real capture is slow."}, "known_error": "A random sample, of 69 levels of 25 defects, was repeated in HSE06 in a cell about twice as large, at one k-point. In gaps over 2 eV the levels moved by 0.3% of the gap on average, the relaxation energies by 1.5% of their mean and the barriers by 5% of theirs. In narrower gaps those were 1.3%, 7% and 27%, the last mostly in a few cases. Cross-sections typically moved under twofold, but at worst by over 10⁵ (in Ge). By the later, fuller set of those repeats, about one in nine distances between the minima, and one in seven Huang–Rhys factors, moved by 10% or more. Searching 26 crossings in all coordinates changed their barriers by about 20% of their mean, and lowered 5 by over 0.1 eV. In a small cell, VASP's HSE06 repeated 172 sums of the two relaxation energies to 0.3% of their mean in the wider gaps, and to 0.5% in the narrower. In one more it ended in another electronic state, and was 55% higher. A barrier that rests on an extended curve is rough. Searching 61 defects again, with three times the random moves, found a lower state at 7 of their 183 stable charges (4%).", "definitions": "Q is the mass-weighted distance along the straight line from the higher charge's minimum (x = 0) to the lower's (x = 1). A charge's relaxation energy is its energy at the other's structure above its own minimum. Its phonon energy is from the cell's curvature along Q about that minimum, and its Huang–Rhys factor counts the phonons in its relaxation. A barrier on the curves is the least classical energy at which the two states meet, with the carrier at its band's edge. Tunnelling or a crossing off the line can make a real activation energy far lower, and a repulsive centre's field adds to it. Marcus's is (released − λ)²/4λ, for the mean relaxation energy λ, where the two are within twofold. A capture is inverted if it releases more than the final charge's relaxation energy. Light's energies are vertical ones, between the level and that band's edge. They're given where they lie in the gap and both charges keep the carrier on the defect, and don't show that it glows. A width is at half height, for a Gaussian. It takes one vibration along the line for all those in the cell, and so is narrower than they would give wherever soft and stiff ones both take part. A cross-section is for direct capture by many phonons alone, into one final structure, and is the coefficient over √(3kT/m), with the density-of-states mass. It leaves out capture through excited or hydrogen-like states, other vibrations, Auger capture and light, so a real one can be far larger. The carrier is taken to be in its band, though many oxides trap holes by themselves. A host's atom between the sites, with an empty site beside it, has sometimes just swung aside by about 1 Å, with its bonds whole. A small v is a vacancy.", "notes_with_values_in_HSE06_unless_they_name_another_method": ["Some of these results are doubtful; see the notes after them."], "band_gap_eV": {"HSE06": 3.14, "DD-r²SCAN": 3.5, "HISS": 3.68, "r²SCAN": 2.61}, "level_above_valence_band_eV": {"HSE06": 2.85, "DD-r²SCAN": 3.07, "HISS": 3.32, "r²SCAN": 2.47}, "distance_between_the_minima_u½Å": {"HSE06": 1.97, "DD-r²SCAN": 2.39, "HISS": 2.09, "r²SCAN": 2.14}, "longest_move_of_an_atom_Å": {"HSE06": 0.3, "DD-r²SCAN": 0.38, "HISS": 0.33, "r²SCAN": 0.34}, "part_of_each_relaxation_energy_from_ions_beyond_the_cell_eV": 0.09, "states": [{"charge": 0, "net_spin_μB": 1, "structure_in_HSE06": "One C lies between the sites, with 2 C at 1.48 to 1.61 Å and 2 Si at 2.13 Å. One F lies 0.85 Å from a 4-fold site of C, with 1 Si at 1.62 Å. One C lies 0.48 Å from a 4-fold site of Si, with 3 C at 1.48 to 1.55 Å.", "relaxation_energy_eV": {"HSE06": 0.92, "DD-r²SCAN": 1.09, "HISS": 1.03, "r²SCAN": 0.93}, "phonon_energy_meV": {"HSE06": 41, "DD-r²SCAN": 38, "HISS": 41, "r²SCAN": 38}, "Huang_Rhys_factor": {"HSE06": 21.0, "DD-r²SCAN": 27.0, "HISS": 24.0, "r²SCAN": 23.0}}, {"charge": -1, "net_spin_μB": 0, "structure_in_HSE06": "One C lies between the sites, with 2 C at 1.51 to 1.62 Å and 2 Si at 2.10 to 2.13 Å. One F lies 0.94 Å from a 4-fold site of C, with 2 Si at 1.63 to 1.96 Å. One C lies 0.67 Å from a 4-fold site of Si, with 3 C at 1.51 to 1.61 Å.", "relaxation_energy_eV": {"HSE06": 0.51, "DD-r²SCAN": 0.55, "HISS": 0.59, "r²SCAN": 0.46}, "phonon_energy_meV": {"HSE06": 36, "DD-r²SCAN": 33, "HISS": 37, "r²SCAN": 32}, "Huang_Rhys_factor": {"HSE06": 12.0, "DD-r²SCAN": 15.0, "HISS": 14.0, "r²SCAN": 12.0}}], "electron_capture": {"reaction": "C_Si–F_i(0) + e⁻ → C_Si–F_i(-1)", "centre": "neutral", "energy_released_eV": {"HSE06": 0.29, "DD-r²SCAN": 0.43, "HISS": 0.36, "r²SCAN": 0.14}, "barrier_on_the_curves_eV": {"HSE06": 0.04, "DD-r²SCAN": 0.01, "HISS": 0.04, "r²SCAN": 0.09}, "Marcus's_barrier_eV": {"HSE06": 0.06, "DD-r²SCAN": 0.05, "HISS": 0.06}, "absorbed_light_that_frees_the_carrier_eV": {"HSE06": 1.21, "DD-r²SCAN": 1.53, "HISS": 1.4, "r²SCAN": 1.06}, "direct_multiphonon_cross_section_at_300_K_cm²": {"HSE06": 1.1e-15, "DD-r²SCAN": 4.8e-15, "HISS": 1.2e-15, "r²SCAN": 1.4e-16}, "its_range_among_the_hybrids_in_decades": 0.6, "in_HSE06": {"coupling_eV_per_u½Å": 0.023, "coupling_taken_at": "C_Si–F_i(-1)", "Sommerfeld_factor_at_300_K": 1.0, "coefficient_at_300_K_cm³_per_s": 2.1e-08, "cross_section_cm²": {"150 K": 1.3e-15, "450 K": 9.4e-16}, "its_activation_energy_near_300_K_eV": -0.01}}, "hole_capture": {"reaction": "C_Si–F_i(-1) + h⁺ → C_Si–F_i(0)", "centre": "attractive", "energy_released_eV": {"HSE06": 2.85, "DD-r²SCAN": 3.07, "HISS": 3.32, "r²SCAN": 2.47}, "barrier_rests_on_an_extended_curve_in": "HSE06, DD-r²SCAN, HISS and r²SCAN", "Marcus's_barrier_eV": {"HSE06": 1.59, "DD-r²SCAN": 1.53, "HISS": 1.93}, "emitted_light_eV": {"HSE06": 1.93, "DD-r²SCAN": 1.97, "HISS": 2.28, "r²SCAN": 1.54}, "its_width_at_0_K_eV": {"HSE06": 0.56, "DD-r²SCAN": 0.57, "HISS": 0.58, "r²SCAN": 0.54}, "doubts_on_the_cross_section": "In HSE06 the capture releases over three times its relaxation energy, where one vibration gives far too little, and other routes usually take over. An attractive centre often captures much faster through its hydrogen-like states.", "direct_multiphonon_cross_section_at_300_K_cm²": {"HSE06": 2.4e-21, "DD-r²SCAN": 1.6e-21, "HISS": 2.3e-23, "r²SCAN": 3.1e-19}, "its_range_among_the_hybrids_in_decades": 2.0, "in_HSE06": {"coupling_eV_per_u½Å": 0.014, "coupling_taken_at": "C_Si–F_i(0)", "Sommerfeld_factor_at_300_K": 13.0, "coefficient_at_300_K_cm³_per_s": 2.2e-14, "cross_section_cm²": {"150 K": 2.6e-22, "450 K": 2.3e-20}, "its_activation_energy_near_300_K_eV": 0.13}}, "agreement_between_methods": {"the_level_lies": {"in the gap's upper half": "HSE06, DD-r²SCAN, HISS and r²SCAN"}, "the_lower_barrier_on_the_curves_is": {"the electron's": "HSE06, DD-r²SCAN, HISS and r²SCAN"}, "the_electron's_capture_is": {"not inverted": "HSE06, DD-r²SCAN, HISS and r²SCAN"}, "the_hole's_capture_is": {"inverted": "HSE06, DD-r²SCAN, HISS and r²SCAN"}, "range_of_λ_among_the_hybrids_as_percent_of_its_mean": 14}, "atoms_in_HSE06": {"orbital_that_takes_the_carrier": "By Löwdin's projections at x = 0.5 and one k-point, which can make like atoms differ, it has 53% on C1 (mostly p), and 5% on the half of the atoms that is furthest from the defect.", "bonds_and_near_distances_that_change_most_Å_from_0_to_-1": ["Si2–F1 2.185 → 1.955", "Si1–C6 1.839 → 1.909", "C4–C1 1.550 → 1.605", "C3–C1 1.549 → 1.603", "Si5–C7 1.879 → 1.913", "Si5–C3 1.889 → 1.856"], "columns": "atom | place at x = 0, in Å from the defect's middle | move to x = 1, in Å | moments at x = 0 and 1, in μB | Bader charges likewise", "nearest_atoms": ["C1 | -1.03 -0.60 0.02 | 0.10 0.05 -0.23 | 0.47 0.00 | -0.06 -0.25", "F1 | 1.04 0.61 -0.94 | 0.05 0.29 0.05 | 0.02 0.00 | -0.95 -0.98", "C3 | -0.92 -2.12 -0.23 | 0.01 -0.02 0.01 | 0.04 0.00 | -2.08 -2.21", "C4 | -2.29 0.26 -0.24 | -0.01 0.01 0.00 | 0.04 0.00 | -2.08 -2.21", "C5 | -0.63 -0.37 2.36 | 0.00 -0.01 -0.05 | 0.05 0.00 | -2.13 -2.17", "Si1 | 0.73 0.42 -2.52 | -0.09 -0.03 0.14 | 0.02 0.00 | 3.00 2.95", "Si2 | 0.55 2.02 0.65 | 0.00 -0.02 -0.02 | 0.01 0.00 | 2.71 2.77", "Si3 | 2.03 -0.55 0.65 | 0.00 -0.01 0.00 | 0.01 0.00 | 2.70 2.65", "C6 | 2.30 1.32 -2.86 | -0.04 -0.03 0.02 | 0.00 0.00 | -2.87 -2.84", "Si4 | 0.80 0.46 3.14 | -0.01 -0.01 -0.02 | 0.01 0.00 | 2.89 2.88", "Si5 | -0.85 -2.24 -2.12 | 0.01 0.03 0.04 | 0.04 0.00 | 2.86 2.86", "C7 | -0.83 -4.03 -2.69 | 0.00 0.00 -0.01 | 0.01 0.00 | -2.86 -2.87"]}, "curves_in_HSE06": {"columns": "x | Q in u½Å | the cell's energy in eV above its own minimum, of C_Si–F_i(0) | of C_Si–F_i(-1). Brackets mark a point that the curve leaves out, as one charge's electrons are changing their state there or before it, and a dash one that wasn't obtained.", "points": ["-1.76 | -3.46 | 2.618 | (3.291)", "-1.33 | -2.61 | 1.425 | 2.155", "-0.89 | -1.75 | 0.611 | 1.344", "-0.42 | -0.83 | 0.135 | 0.775", "0.00 | 0.00 | 0.000 | 0.420", "0.25 | 0.49 | 0.049 | 0.256", "0.50 | 0.98 | 0.199 | 0.124", "0.75 | 1.48 | 0.458 | 0.034", "1.00 | 1.97 | 0.833 | 0.000", "1.52 | 2.99 | 1.995 | 0.193", "1.89 | 3.72 | (3.024) | 0.636", "2.27 | 4.47 | – | 1.428", "2.65 | 5.22 | – | 2.626"]}, "host_crystal": {"primitive_cell_Å": ["3.0779 0.0000 0.0000", "-1.5390 2.6655 0.0000", "0.0000 0.0000 10.0772"], "supercell_matrix": [[0, 4, 0], [2, -1, -1], [-5, -2, 0]], "nearest_image_Å": 12.3, "means_over_directions_in_r²SCAN": {"optical_permittivity": 6.64, "static_permittivity": 10.0, "mean_longitudinal_optical_phonon_meV": 121}, "masses_of_one_band_and_valley_in_HSE06": {"electron": {"density_of_states": 0.35, "harmonic_mean": 0.34}, "hole": {"density_of_states": 1.6, "harmonic_mean": 0.68}}}, "notes_on_the_results": {"notes_with_values_in_HSE06_unless_they_name_another_method": ["C_Si–F_i(0) is never the lowest charge (a negative U), by at least 0.22 eV: +1 and -1 are equal at 1.65 eV from the valence band's edge, though their lowest states and its own aren't all on one kind of site.", "This C_Si–F_i(-1) lies 1.43 eV above the lowest that was found at that charge, which lies on the quasi-cubic site of Si. The level between the two charges' lowest states, which needs a change of site, is at 1.42 eV from the valence band's edge.", "In the search for starts this pair at -1 lay above its separated parts at every Fermi level, so there it isn't bound, and would last only while they can't move."]}, "run_times": ["HSE06 relaxation and search for lower electronic states in our DFT code, 4 runs (161 atoms): 23 to 37 s each on one H100.", "HSE06 in our DFT code: both charges' relaxations, the points of both curves, and the searches for lower electronic states (161 atoms): 239 s on one H100.", "HSE06 relaxation of the perfect supercell, and band edges in the primitive cell, in our DFT code (160 atoms): 17 s on one H200.", "HSE06 electron–phonon couplings with the band edges in our DFT code (161 atoms): 145 s on one H100.", "DD-r²SCAN in our DFT code: both charges' relaxations, the points of both curves, and the searches for lower electronic states (161 atoms): 296 s on one H100.", "DD-r²SCAN relaxation of the perfect supercell, and band edges in the primitive cell, in our DFT code (160 atoms): 17 s on one H200.", "HISS in our DFT code: both charges' relaxations, the points of both curves, and the searches for lower electronic states (161 atoms): 243 s on one H100.", "HISS relaxation of the perfect supercell, and band edges in the primitive cell, in our DFT code (160 atoms): 24 s on one H200.", "r²SCAN in our DFT code: both charges' relaxations, the points of both curves, and the searches for lower electronic states (161 atoms): 1,453 s on 32 vCPUs (AMD EPYC 9755).", "r²SCAN relaxation of the perfect supercell, and band edges in the primitive cell, in our DFT code (160 atoms): 28 s on 32 vCPUs (AMD EPYC)."]}